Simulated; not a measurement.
{"formula": "CaSnO3", "space_group": "Pnma", "property": "relaxed structure and ground state", "method": {"name": "PBE", "program": "dft", "in_general": "The crystal is relaxed with density functional theory in a plane-wave PAW code, using PBE, a GGA functional, with spin. DFT starts from a learned potential's guess (PET-MAD or PET-OMat) where that lies near the starting structure, and from the starting structure too where the guess goes far. A few collinear magnetic orders are tried wherever a moment survives, and the relaxation keeps the starting symmetry unless such an order lowers it. All this is at 0 K, for perfectly ordered crystals, without zero-point energy, spin–orbit coupling, a Hubbard U or long-range dispersion forces."}, "values": {"volume_Å3_per_atom": 12.8, "density_g_per_cm3": 5.36, "formation_energy_eV_per_atom": -2.224, "band_gap_eV": 2.35, "least_direct_gap_eV": 2.47, "magnetic_order": "none"}, "structure": {"cell": {"a": 5.75, "b": 7.991, "c": 5.574}, "sites": [["Ca", "4c", 0.0538, 0.25, 0.4855], ["Sn", "4a", 0, 0, 0], ["O", "4c", 0.4577, 0.25, 0.6073], ["O", "8d", 0.2003, 0.5564, 0.6967]], "relaxed_in": "PBE", "starting_structure": "a measured one from the Crystallography Open Database", "before_relaxation": {"space_group": "Pnma", "cell": {"a": 5.681, "b": 7.906, "c": 5.532}, "sites": [["Ca", "4c", 0.0509, 0.25, 0.4869], ["Sn", "4a", 0, 0, 0], ["O", "4c", 0.4615, 0.25, 0.5994], ["O", "8d", 0.2019, 0.5514, 0.6992]]}}, "measured": ["Measured at an unlisted temperature: a = 5.681 Å, b = 7.906 Å and c = 5.532 Å (Vegas et al., Acta Crystallographica B, 1986; COD 9015404). The relaxed volume is 3.1% larger. In the measured cell, the relaxed fractional coordinates put every atom within 0.05 Å of its measured place."], "notes_on_the_results": {"notes": ["Relaxed CaSnO₃: space group Pnma, 20 atoms in the primitive cell, 12.80 Å³ per atom, 5.36 g/cm³", "Neighbours: Ca has 8 O at 2.34 to 2.84 Å [1 more O at 3.35 Å]. Sn has 6 O (4 at 2.09 and 2 at 2.10 Å) [SnO₆ octahedron]. O1 has 2 Sn at 2.10 Å (144° apart) and 2 Ca at 2.34 and 2.42 Å. O2 has 2 Sn at 2.09 Å (146° apart) and 3 Ca (1 at 2.36, 1 at 2.64 and 1 at 2.84 Å). The shortest Ca–Sn distance is 3.25 Å, Ca–Ca 3.89 Å and Sn–Sn 4.00 Å.", "Formation energy: −2.224 eV per atom, from fcc Ca (space group Fm-3m), grey Sn (space group Fd-3m) and O₂ molecules.", "Magnetism: no moments survive from a start with parallel spins.", "Band gap (PBE): 2.35 eV, indirect, from the zone-boundary point k = (0.5, 0, 0.5) to Γ. The least direct gap is 2.47 eV, at Γ. Here k is in the reciprocal axes of the conventional cell."]}, "run_times": {"this_calculation": ["PBE single point, 2 runs (20 atoms): 21 s (36 k-points, spin-polarised) and 27 s (150 k-points) on 4 vCPUs (Intel Xeon).", "PBE relaxation (20 atoms, 36 k-points, 6 steps): 18 s on 4 vCPUs (Intel Xeon).", "PBE single point with band energies (20 atoms, 36 k-points, bands at 73 k-points): 9 s on 16 vCPUs (Intel Xeon).", "PBE single point with band energies (20 atoms, 36 k-points, bands at 15 k-points): 14 s on 4 vCPUs (Intel Xeon).", "Together these used 7.7 vCPU-minutes."]}}